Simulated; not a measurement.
{"formula": "MnPtSn", "space_group": "F-43m", "property": "shifts of the vibrations at Γ with pressure", "method": {"name": "harmonic modes at Γ, from force constants by displacements in r²SCAN, in cells with 2% less and more volume, with the shape and atoms relaxed, in the same magnetic order", "program": "The DFT code, with our own scripts for the modes and their slopes", "known_error": "In our only test on a metal, Sb, the slope was nearly twice the measured one, while in 14 insulators without moments, half of 62 measured slopes, all under 10 cm⁻¹ per GPa, were met within 0.4."}, "notes": ["A Grüneisen parameter is −d ln ν/d ln V, and a slope is that times the frequency over the bulk modulus, both at zero pressure and 0 K.", "In our tests, two codes' Grüneisen parameters differed by up to 0.15 for lines above 170 cm⁻¹, and mostly by up to 0.4 for those from 90 to 150, and none under 90 was compared. For a line near 90 cm⁻¹ that pressure softens fast, they were −5.9 and −4.4.", "In our tests on 20 non-magnetic metals in r²SCAN, 1.5 times the k-points along each axis changed the highest line's Grüneisen parameter by 3% or less in 18, and by 10 and 14% in the other two.", "The k-points can move a metal's low modes far: in our tests a denser mesh raised one by half in one metal, and made a large imaginary one real in another.", "The values leave out spin–orbit coupling.", "The remaining notes are on the crystal's structure and ground state.", "r²SCAN can give a metal moments that are too large, or that the real one lacks, and can choose the wrong order.", "r²SCAN's large moments on Mn made several metals' volumes over 5% too large in our tests."], "caution": "Some of these results are doubtful; see the notes after them.", "structure": {"cell": {"a": 6.206}, "sites": [["Mn", "4a", 0, 0, 0], ["Pt", "4c", 0.25, 0.25, 0.25], ["Sn", "4b", 0.5, 0.5, 0.5]], "relaxed_in": "r²SCAN", "starting_structure": "a measured one from the Crystallography Open Database"}, "values": {"highest_mode_slope_cm-1_per_GPa": 3.3, "highest_mode_gruneisen_parameter": 2.1, "least_gruneisen_parameter_of_modes_from_50_cm-1": 2.1, "modes": [{"frequency_cm-1": 157, "symmetry": "T2", "allowed_in": "Raman and infrared", "gruneisen_parameter": 2.3, "slope_cm-1_per_GPa": 3.1, "kinetic_energy_and_motion": "Sn 65%, Pt 34%"}, {"frequency_cm-1": 177, "symmetry": "T2", "allowed_in": "Raman and infrared", "gruneisen_parameter": 2.1, "slope_cm-1_per_GPa": 3.3, "kinetic_energy_and_motion": "Mn 84%"}], "bulk_modulus_GPa": 114}, "ground_state": {"method": "r²SCAN", "program": "dft", "energy_above_hull_meV_per_atom": 0, "magnetic_order": "ferromagnetic"}, "notes_on_the_results": {"notes": ["If it's really a metal, free electrons largely hide the infrared lines.", "A separate calculation of its harmonic spectrum, by frozen waves, found no imaginary mode at its own wavevectors.", "The remaining notes are on the crystal's structure and ground state.", "Learned potentials relaxed some other structures of this formula and put them higher, and DFT didn't calculate them, so one may still be lower."]}, "run_times": {"this_property": ["r²SCAN relaxation in a fixed cell, 3 runs (3 atoms, 15×15×15 k-mesh, spin-polarised, 1 step): 7 s each on 16 vCPUs (AMD EPYC), summing to 21 s.", "r²SCAN finite-difference Γ-point phonons with their ground state, 3 runs (3 atoms, 15×15×15 k-mesh, spin-polarised): 89 s to 2.1 min each on 16 vCPUs (AMD EPYC), summing to 5.8 min.", "Together these used 98 vCPU-minutes."]}}